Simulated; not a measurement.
{"formula": "Y3Co3Ni", "space_group": "Cmcm", "property": "relaxed structure and formation energy", "method": {"name": "r²SCAN", "program": "dft", "known_error": "On magnetic metals in our tests, it missed measured formation enthalpies by 0.08 eV per atom and volumes by 2% on average. Its competing phases and elements may have used any of our builds. Put on one zero, their energies agreed within 0.13 meV per atom in nine of ten, but about one magnetic run in fifty ended in another state."}, "notes": ["A learned potential took the relaxation's first steps, and DFT finished it. No distortion of lower symmetry was looked for, except any that an order of spins or orbitals brings, so the crystal may be unstable against one.", "The hull is built from a list of measured and predicted phases of these elements, in the same method. Most of those were relaxed by a learned potential and then loosely by DFT, which in a few left the potential's cell as it was.", "In our tests the cohesive energies of 22 transition metals missed by 0.4 eV per atom on average, and a compound carries its elements' errors in proportion.", "The states at the Fermi level are averaged over about 0.1 eV.", "A label such as Y1 counts that element's sites, in the structure's order.", "The formation energy is relative to hcp Y (ferromagnetic in r²SCAN, unlike the real metal; the moments lower that metal by about 40 meV per Y atom), ferromagnetic fcc Co (lower in r²SCAN than its usual form) and ferromagnetic fcc Ni.", "Our list of phases has no other structure of this formula, so none was compared.", "r²SCAN puts the magnetic metals Cr, Fe and Co too low in energy beside many of their compounds, so one that has been made can seem unstable, most of all where that element is among its competing phases. In our tests, the formation energies of CoSb, Co₂P, Zr₂Co, HfCo₂, FeGe, FeSi and Cr₃Si lay about 0.1 to 0.2 eV per atom above measured ones, but those of Pt's alloys with Cr or Fe (CrPt₃, FePt, FePt₃ and Fe₃Pt) lay about as far below.", "r²SCAN can give a metal moments that are too large, or that the real one lacks, and can choose the wrong order."], "structure": {"cell": {"a": 4.267, "b": 9.96, "c": 12.185}, "sites": [["Y", "4c", 0, 0.02, 0.25], ["Y", "8f", 0, 0.2698, 0.604], ["Co", "4c", 0, 0.3265, 0.25], ["Co", "8f", 0, 0.4379, 0.0849], ["Ni", "4a", 0, 0, 0]], "relaxed_in": "r²SCAN", "before_relaxation": {"source": "a calculated one from the Alexandria database", "space_group": "Cmcm", "cell": {"a": 4.204, "b": 9.882, "c": 12.377}, "sites": [["Y", "4c", 0, 0.0158, 0.25], ["Y", "8f", 0, 0.2753, 0.6031], ["Co", "4c", 0, 0.3191, 0.25], ["Co", "8f", 0, 0.4343, 0.0868], ["Ni", "4a", 0, 0, 0]]}}, "values": {"formation_energy_eV_per_atom": -0.132, "energy_above_hull_meV_per_atom": 66, "cohesive_energy_eV_per_atom": 4.59, "band_gap_eV": 0.0, "states_at_fermi_level_per_eV_per_atom": 0.69, "unenhanced_sommerfeld_coefficient_mJ_per_K2_per_mol_of_atoms": 1.62, "density_g_per_cm3": 6.44, "volume_Å3_per_atom": 18.49, "magnetic_order": "antiferromagnetic", "kind_of_order_is_decided_in_this_method": true, "net_moment_μB_per_formula_unit": 0.0, "dimensions_of_bonding": 3, "is_polar": false, "nearest_neighbours_Å": {"Co–Co": 2.3, "Co–Ni": 2.45, "Y–Co": 2.85}, "neighbours": {"Y1": "7 Co (2 at 2.87, 4 at 3.04 and 1 at 3.05 Å), 2 Ni at 3.05 Å and 6 Y (2 at 3.39 and 4 at 3.48 Å)", "Y2": "6 Co at 2.85 to 2.98 Å, 3 Ni (1 at 2.97 and 2 at 3.38 Å) and 6 Y at 3.34 to 3.56 Å", "Co1": "2 Co at 2.30 Å (122° apart) and 7 Y (2 at 2.87, 4 at 2.94 and 1 at 3.05 Å)", "Co2": "2 Co at 2.30 and 2.41 Å, 2 Ni at 2.45 Å and 6 Y at 2.85 to 3.04 Å", "Ni": "4 Co at 2.45 Å and 8 Y (2 at 2.97, 2 at 3.05 and 4 at 3.38 Å) [icosahedron]"}, "lowest_mixture_of_other_formulas": [{"formula": "YCo", "space_group": "R-3m", "share_of_atoms": 0.4, "formation_energy_eV_per_atom": -0.116, "structure_is_from": "the Materials Project"}, {"formula": "Y3Co8", "space_group": "Im-3m", "share_of_atoms": 0.314, "formation_energy_eV_per_atom": -0.14, "structure_is_by_analogy": true}, {"formula": "YNi", "space_group": "Pnma", "share_of_atoms": 0.286, "formation_energy_eV_per_atom": -0.374, "structure_is_from": "the Materials Project"}], "energy_above_that_mixture_meV_per_atom": 66}, "notes_on_the_results": {"notes": ["The relaxed crystal is itself among the listed phases, one from Alexandria."]}, "run_times": {"relaxation_and_ground_state": ["The learned potential PET-OMat, first guess at the structure, which DFT may not use (14 atoms): 9 s on 4 vCPUs (AMD EPYC).", "r²SCAN single point, 2 runs (14 atoms): 19 s (40 k-points, spin-polarised) and 19 s (180 k-points, light settings) on 4 vCPUs (AMD EPYC).", "r²SCAN single point, 50 runs (spin-polarised): from 13 s (14 atoms, 180 k-points, light settings) to 57 s (28 atoms, 216 k-points) on 16 vCPUs, summing to 25 min.", "r²SCAN relaxation, 2 runs (spin-polarised, 6 steps): 40 s (14 atoms, 180 k-points) and 55 s (28 atoms, 84 k-points) on 16 vCPUs (AMD EPYC).", "r²SCAN single point, 3 runs (14 atoms, 180 k-points, spin-polarised, light settings): 2.0 to 6.3 min each on 16 vCPUs (AMD EPYC), summing to 11 min.", "r²SCAN single point with band energies (28 atoms, 216 k-points, bands at 102 k-points, spin-polarised): 97 s on 16 vCPUs (AMD EPYC).", "Together these used 11 vCPU-hours."]}}